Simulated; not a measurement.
{"material": "amorphous HfO₂ on InGaP₂", "family": "amorphous insulators on silicon, germanium and other cubic channels", "design": {"channel": "InGaP2", "host": "Hf", "guest": "Hf", "share": 0.3, "nitrogen": 0}, "what": "one periodic stack of amorphous HfO₂ and InGaP₂(001), with two interfaces", "formula": "Ga24Hf42In24O96P40", "method": "A stack is periodic, with two abrupt interfaces on InGaP₂(001), and has no native oxide, interlayer, hydrogen or fixed charge. Both of the channel's faces end in Ga and In. The insulator has just enough extra anions to take the electrons of the faces' cut bonds. The channel is an unstrained, ordered cell of eight atoms, and not a random alloy. The insulator was melted and quenched between the faces by the learned potential PET-MAD, with every mass set to 25 u, under restraints that keep the channel whole, its back bonds free of anions, the anions apart and the film unpolarised. Then r²SCAN relaxed it for up to about eight steps at one k-point, with the channel's inner planes held, and lined up the two sides by the potentials at their atoms. The insulator's edges are medians over 6 cells of the glass alone, which PET-MAD quenched and r²SCAN relaxed. They are from PBE0 with 1/ε∞ of exact exchange, in one snapshot of PET-MAD's zero-point and 300 K vibrations. The channel's edges are HSE06's at r²SCAN's lattice, with the valence edge raised as spin–orbit coupling raises r²SCAN's. The code is our DFT code, but for the channel's lattice and spin–orbit shift and the glass's ε∞, which are VASP's.", "check_against_measurements": {"summary": "This method failed its check, against internal photoemission from one group on 12 channels and photoemission from seven groups on silicon. Between channels, a change in the insulator's conduction edge over the channel's valence edge was 0.68 eV off (root mean square), where 0.5 was allowed and predicting no change gives 0.70. A change of insulator was 0.69 eV off for electrons, against 0.64, and 0.87 for holes, against 0.92. Without silica, both were about twice as far off as predicting no change. Against internal photoemission, the conduction edges of insulators other than silica lay 0.5 eV too low on silicon, on average, and 0.5 eV too high on germanium. Barriers for holes were 0.7 eV too high on average, and Al₂O₃'s and HfO₂'s on silicon 0.9 to 2.3 eV too high. Nine of the alloy channels weren't compared, SiGe among them. The channel's gap, which the barrier for electrons subtracts, is unchecked, as are the density, the permittivity and the bonds.", "properties": {}}, "caveats": ["The potential feels no long-range field, and it sets where the ions near the interface end up, and so the interface's dipole. Melting eight pairs again in r²SCAN moved their mean barriers by up to 0.7 eV, and the standard errors leave that out.", "A stack has a gap if r²SCAN gives it over 0.3 eV at its one k-point. The others are averaged in, and the mean is unsound if they are the majority.", "By our own rule, a cell is partly crystallised if its cations' strongest Bragg peak is over half a perfect crystal's. Glassy ones have 0.15 to 0.4 of it, and some lie between.", "The hybrid's gaps of these glasses can miss those of real films by about 2 eV either way. Silica's is 9.9 eV against a measured 8.9 (Afanas'ev and Stesmans, 2000)."], "this_stack": {"electron_barrier_ev": 2.202, "hole_barrier_ev": 2.288, "r2scan_gap_at_one_k_point_ev": 2.083}, "mean_of_all_stacks": {"electron_barrier_ev": 2.104, "hole_barrier_ev": 2.387, "percent_with_a_gap": 100.0}, "partly_crystallised": false, "strongest_bragg_peak_of_the_cations": 0.228, "mean_atom_of_the_channel_faces": {"bonds_to_insulator_anions": 2.125, "bonds_to_insulator_cations": 0.25, "bonds_along_the_face": 0.0, "share_with_under_four_bonds": 0.062}, "largest_force_left_ev_angstrom": 0.137, "quench_ps": 13.8, "structure_from_learned_potential": {"lattice_angstrom": [[11.355, 0.0, 0.0], [0.0, 11.355, 0.0], [0.0, 0.0, 31.474]], "sites_fractional": [["Ga", 0.0021, 0.9976, 0.4408], ["In", 0.2224, 0.2155, 0.4571], ["Ga", 0.9914, 0.4791, 0.4445], ["In", 0.2628, 0.7505, 0.4626], ["Ga", 0.5261, 0.0034, 0.448], ["In", 0.7669, 0.2479, 0.4573], ["Ga", 0.5216, 0.5283, 0.4382], ["In", 0.7463, 0.7174, 0.4499], ["P", 0.1197, 0.3587, 0.4057], ["P", 0.3841, 0.1179, 0.4105], ["P", 0.1194, 0.8589, 0.4065], ["P", 0.3737, 0.6334, 0.4058], ["P", 0.6147, 0.366, 0.41], ["P", 0.8848, 0.1311, 0.402], ["P", 0.6241, 0.8636, 0.4035], ["P", 0.8926, 0.6218, 0.4036], ["Ga", 0.0007, 0.2496, 0.3587], ["In", 0.249, 0.9959, 0.3622], ["Ga", 0.0016, 0.7518, 0.3593], ["In", 0.2452, 0.4948, 0.3612], ["Ga", 0.4956, 0.2466, 0.3628], ["In", 0.7506, 0.0003, 0.36], ["Ga", 0.5002, 0.7523, 0.3592], ["In", 0.7475, 0.4945, 0.3613], ["P", 0.1144, 0.125, 0.3157], ["P", 0.3856, 0.375, 0.3157], ["P", 0.1144, 0.625, 0.3157], ["P", 0.3856, 0.875, 0.3157], ["P", 0.6144, 0.125, 0.3157], ["P", 0.8856, 0.375, 0.3157], ["P", 0.6144, 0.625, 0.3157], ["P", 0.8856, 0.875, 0.3157], ["Ga", 0.0, 0.0, 0.2706], ["In", 0.25, 0.25, 0.2706], ["Ga", 0.0, 0.5, 0.2706], ["In", 0.25, 0.75, 0.2706], ["Ga", 0.5, 0.0, 0.2706], ["In", 0.75, 0.25, 0.2706], ["Ga", 0.5, 0.5, 0.2706], ["In", 0.75, 0.75, 0.2706], ["P", 0.1144, 0.375, 0.2255], ["P", 0.3856, 0.125, 0.2255], ["P", 0.1144, 0.875, 0.2255], ["P", 0.3856, 0.625, 0.2255], ["P", 0.6144, 0.375, 0.2255], ["P", 0.8856, 0.125, 0.2255], ["P", 0.6144, 0.875, 0.2255], ["P", 0.8856, 0.625, 0.2255], ["Ga", 0.0, 0.25, 0.1804], ["In", 0.25, 0.0, 0.1804], ["Ga", 0.0, 0.75, 0.1804], ["In", 0.25, 0.5, 0.1804], ["Ga", 0.5, 0.25, 0.1804], ["In", 0.75, 0.0, 0.1804], ["Ga", 0.5, 0.75, 0.1804], ["In", 0.75, 0.5, 0.1804], ["P", 0.1144, 0.125, 0.1353], ["P", 0.3856, 0.375, 0.1353], ["P", 0.1144, 0.625, 0.1353], ["P", 0.3856, 0.875, 0.1353], ["P", 0.6144, 0.125, 0.1353], ["P", 0.8856, 0.375, 0.1353], ["P", 0.6144, 0.625, 0.1353], ["P", 0.8856, 0.875, 0.1353], ["Ga", 0.0048, 0.0003, 0.0908], ["In", 0.2496, 0.2477, 0.0895], ["Ga", 0.0021, 0.4984, 0.0904], ["In", 0.2524, 0.7466, 0.0902], ["Ga", 0.5059, 0.9958, 0.09], ["In", 0.7534, 0.2484, 0.0891], ["Ga", 0.4982, 0.5022, 0.0908], ["In", 0.7526, 0.7493, 0.0907], ["P", 0.1103, 0.369, 0.0424], ["P", 0.3908, 0.1223, 0.0468], ["P", 0.129, 0.8866, 0.0459], ["P", 0.3726, 0.6094, 0.0447], ["P", 0.6262, 0.3908, 0.0477], ["P", 0.8859, 0.1142, 0.044], ["P", 0.6188, 0.8672, 0.0425], ["P", 0.8918, 0.6263, 0.0467], ["Ga", 0.9824, 0.25, 0.0], ["In", 0.2911, 0.974, 0.9986], ["Ga", 0.003, 0.7623, 0.0073], ["In", 0.2456, 0.4749, 0.9912], ["Ga", 0.5089, 0.2562, 0.01], ["In", 0.7615, 0.9828, 0.996], ["Ga", 0.4986, 0.7269, 0.0029], ["In", 0.7454, 0.5228, 0.9968], ["O", 0.0494, 0.9949, 0.9004], ["O", 0.5804, 0.6072, 0.9706], ["O", 0.9779, 0.2604, 0.7905], ["O", 0.6384, 0.9669, 0.8203], ["O", 0.7332, 0.7601, 0.6379], ["O", 0.0469, 0.5112, 0.4976], ["O", 0.0491, 0.2333, 0.9459], ["Hf", 0.9383, 0.4106, 0.5305], ["O", 0.6917, 0.4202, 0.7316], ["O", 0.2758, 0.7972, 0.9021], ["O", 0.7314, 0.0022, 0.5658], ["Hf", 0.2081, 0.9994, 0.8221], ["Hf", 0.9804, 0.1146, 0.5262], ["O", 0.2248, 0.5958, 0.8479], ["O", 0.6424, 0.2465, 0.6866], ["O", 0.9138, 0.2081, 0.6623], ["Hf", 0.6089, 0.2637, 0.7596], ["O", 0.8269, 0.4231, 0.637], ["O", 0.3308, 0.5714, 0.9405], ["Hf", 0.9634, 0.5658, 0.7464], ["O", 0.8957, 0.9828, 0.4881], ["Hf", 0.6725, 0.9229, 0.6164], ["Hf", 0.8071, 0.3206, 0.6887], ["O", 0.7164, 0.298, 0.8164], ["O", 0.5604, 0.0928, 0.7444], ["O", 0.1228, 0.1021, 0.6809], ["Hf", 0.6792, 0.5584, 0.7737], ["O", 0.9321, 0.6275, 0.6443], ["Hf", 0.0184, 0.1644, 0.8891], ["Hf", 0.9168, 0.0875, 0.7762], ["O", 0.1673, 0.3617, 0.6589], ["O", 0.6221, 0.5365, 0.6478], ["O", 0.3326, 0.6146, 0.7732], ["O", 0.7879, 0.1851, 0.7419], ["O", 0.7988, 0.0061, 0.652], ["O", 0.2926, 0.4492, 0.5771], ["Hf", 0.773, 0.5834, 0.6125], ["Hf", 0.9756, 0.849, 0.9194], ["Hf", 0.5722, 0.314, 0.8565], ["Hf", 0.2691, 0.2196, 0.6595], ["Hf", 0.3992, 0.9087, 0.9118], ["O", 0.4175, 0.3657, 0.9771], ["O", 0.4091, 0.5754, 0.6784], ["O", 0.0933, 0.7528, 0.958], ["O", 0.2572, 0.1889, 0.6006], ["Hf", 0.5144, 0.6768, 0.63], ["O", 0.8742, 0.0706, 0.8384], ["Hf", 0.4197, 0.7308, 0.7345], ["Hf", 0.9763, 0.0539, 0.6461], ["O", 0.0827, 0.0216, 0.7681], ["Hf", 0.1692, 0.6973, 0.7871], ["O", 0.859, 0.5592, 0.9494], ["O", 0.5275, 0.8356, 0.5932], ["O", 0.1592, 0.8373, 0.8237], ["O", 0.8602, 0.4039, 0.4685], ["O", 0.115, 0.7599, 0.5964], ["Hf", 0.0906, 0.7467, 0.6565], ["Hf", 0.4837, 0.4827, 0.9368], ["Hf", 0.8138, 0.8142, 0.6983], ["O", 0.3066, 0.3692, 0.812], ["O", 0.2232, 0.8712, 0.6676], ["O", 0.5801, 0.8848, 0.8928], ["O", 0.3867, 0.7184, 0.5162], ["O", 0.9845, 0.6887, 0.7996], ["O", 0.1726, 0.8164, 0.5103], ["Hf", 0.2587, 0.7815, 0.5634], ["O", 0.3987, 0.3511, 0.6569], ["Hf", 0.8749, 0.3593, 0.8305], ["O", 0.0442, 0.4022, 0.5852], ["O", 0.3433, 0.0653, 0.685], ["O", 0.554, 0.611, 0.7357], ["Hf", 0.8803, 0.6698, 0.8471], ["O", 0.8923, 0.8567, 0.9765], ["Hf", 0.383, 0.5231, 0.8267], ["O", 0.11, 0.5011, 0.9414], ["O", 0.4695, 0.3464, 0.7407], ["Hf", 0.0127, 0.4584, 0.644], ["Hf", 0.1414, 0.3396, 0.8121], ["Hf", 0.556, 0.7397, 0.5276], ["O", 0.4873, 0.8336, 0.7819], ["O", 0.5062, 0.2002, 0.8135], ["O", 0.2618, 0.8162, 0.7465], ["O", 0.0188, 0.7016, 0.8856], ["O", 0.4374, 0.4172, 0.8797], ["O", 0.3116, 0.0388, 0.7714], ["Hf", 0.2113, 0.3103, 0.5577], ["Hf", 0.6891, 0.0578, 0.702], ["O", 0.3564, 0.6584, 0.6043], ["Hf", 0.5724, 0.7884, 0.8374], ["O", 0.6253, 0.1701, 0.9827], ["O", 0.5967, 0.6235, 0.4759], ["O", 0.313, 0.9298, 0.5871], ["O", 0.6316, 0.3738, 0.9185], ["Hf", 0.4804, 0.0278, 0.7964], ["O", 0.844, 0.5008, 0.7924], ["O", 0.4196, 0.8436, 0.974], ["O", 0.8415, 0.9676, 0.7374], ["O", 0.7097, 0.6893, 0.8206], ["O", 0.3063, 0.2773, 0.5081], ["O", 0.95, 0.4279, 0.7069], ["O", 0.101, 0.0835, 0.476], ["O", 0.0046, 0.0639, 0.5852], ["O", 0.8637, 0.2719, 0.8908], ["O", 0.7959, 0.0527, 0.9334], ["Hf", 0.723, 0.9706, 0.5067], ["O", 0.146, 0.1568, 0.8435], ["O", 0.8086, 0.6651, 0.7329], ["O", 0.8768, 0.5035, 0.8707], ["O", 0.7322, 0.7919, 0.5095], ["O", 0.0504, 0.355, 0.8657], ["O", 0.8338, 0.5259, 0.5585], ["O", 0.5442, 0.9141, 0.4991], ["O", 0.5657, 0.463, 0.8122], ["Hf", 0.3941, 0.9401, 0.6412], ["O", 0.0795, 0.6848, 0.726], ["Hf", 0.728, 0.2283, 0.9368], ["Hf", 0.2944, 0.4963, 0.6359], ["Hf", 0.7327, 0.0002, 0.873], ["O", 0.5582, 0.0244, 0.6468], ["O", 0.8324, 0.8368, 0.8777], ["O", 0.4539, 0.8002, 0.6749], ["Hf", 0.5239, 0.4401, 0.6925], ["Hf", 0.9529, 0.433, 0.9255], ["O", 0.6413, 0.1588, 0.8844], ["O", 0.3182, 0.0374, 0.9391], ["O", 0.6583, 0.8835, 0.7043], ["O", 0.6143, 0.6373, 0.5751], ["O", 0.3757, 0.9816, 0.849], ["O", 0.1486, 0.5774, 0.6537], ["O", 0.6535, 0.097, 0.4677], ["O", 0.0929, 0.4862, 0.7821], ["O", 0.8417, 0.219, 0.5198], ["Hf", 0.1872, 0.6511, 0.9083], ["O", 0.9737, 0.8768, 0.6715], ["Hf", 0.2099, 0.9803, 0.7191], ["O", 0.0654, 0.2677, 0.5223], ["O", 0.8531, 0.3316, 0.973], ["O", 0.4707, 0.6631, 0.856]]}, "structure_after_r2scan": {"lattice_angstrom": [[11.355, 0.0, 0.0], [0.0, 11.355, 0.0], [0.0, 0.0, 31.474]], "sites_fractional": [["Ga", 0.0045, 0.0013, 0.4421], ["In", 0.222, 0.2176, 0.455], ["Ga", 0.9919, 0.4802, 0.4443], ["In", 0.2587, 0.7468, 0.467], ["Ga", 0.5262, 0.0025, 0.4479], ["In", 0.7649, 0.2507, 0.4574], ["Ga", 0.5173, 0.5269, 0.4404], ["In", 0.743, 0.715, 0.4513], ["P", 0.1167, 0.3592, 0.4044], ["P", 0.3843, 0.1175, 0.4105], ["P", 0.1191, 0.8578, 0.4089], ["P", 0.3717, 0.6351, 0.4077], ["P", 0.6121, 0.3668, 0.4103], ["P", 0.8858, 0.1326, 0.4026], ["P", 0.6239, 0.8621, 0.4038], ["P", 0.8921, 0.6248, 0.4043], ["Ga", 0.9996, 0.2492, 0.3581], ["In", 0.2476, 0.9944, 0.3629], ["Ga", 0.0025, 0.753, 0.3596], ["In", 0.2464, 0.4959, 0.3616], ["Ga", 0.4951, 0.2465, 0.3626], ["In", 0.751, 0.0004, 0.3606], ["Ga", 0.4989, 0.7511, 0.3597], ["In", 0.7475, 0.4953, 0.3621], ["P", 0.1144, 0.125, 0.3157], ["P", 0.3856, 0.375, 0.3157], ["P", 0.1144, 0.625, 0.3157], ["P", 0.3856, 0.875, 0.3157], ["P", 0.6144, 0.125, 0.3157], ["P", 0.8856, 0.375, 0.3157], ["P", 0.6144, 0.625, 0.3157], ["P", 0.8856, 0.875, 0.3157], ["Ga", 0.0, 0.0, 0.2706], ["In", 0.25, 0.25, 0.2706], ["Ga", 0.0, 0.5, 0.2706], ["In", 0.25, 0.75, 0.2706], ["Ga", 0.5, 0.0, 0.2706], ["In", 0.75, 0.25, 0.2706], ["Ga", 0.5, 0.5, 0.2706], ["In", 0.75, 0.75, 0.2706], ["P", 0.1144, 0.375, 0.2255], ["P", 0.3856, 0.125, 0.2255], ["P", 0.1144, 0.875, 0.2255], ["P", 0.3856, 0.625, 0.2255], ["P", 0.6144, 0.375, 0.2255], ["P", 0.8856, 0.125, 0.2255], ["P", 0.6144, 0.875, 0.2255], ["P", 0.8856, 0.625, 0.2255], ["Ga", 0.0, 0.25, 0.1804], ["In", 0.25, 0.0, 0.1804], ["Ga", 0.0, 0.75, 0.1804], ["In", 0.25, 0.5, 0.1804], ["Ga", 0.5, 0.25, 0.1804], ["In", 0.75, 0.0, 0.1804], ["Ga", 0.5, 0.75, 0.1804], ["In", 0.75, 0.5, 0.1804], ["P", 0.1144, 0.125, 0.1353], ["P", 0.3856, 0.375, 0.1353], ["P", 0.1144, 0.625, 0.1353], ["P", 0.3856, 0.875, 0.1353], ["P", 0.6144, 0.125, 0.1353], ["P", 0.8856, 0.375, 0.1353], ["P", 0.6144, 0.625, 0.1353], ["P", 0.8856, 0.875, 0.1353], ["Ga", 0.0034, 0.0021, 0.0901], ["In", 0.2465, 0.2498, 0.089], ["Ga", 0.9997, 0.5006, 0.0904], ["In", 0.2485, 0.7511, 0.0896], ["Ga", 0.502, 0.9986, 0.0895], ["In", 0.7493, 0.2516, 0.0889], ["Ga", 0.494, 0.5057, 0.0908], ["In", 0.7494, 0.7524, 0.0902], ["P", 0.105, 0.3711, 0.0426], ["P", 0.3845, 0.1219, 0.0456], ["P", 0.127, 0.891, 0.0442], ["P", 0.3683, 0.6129, 0.0443], ["P", 0.6184, 0.392, 0.0476], ["P", 0.8806, 0.1162, 0.044], ["P", 0.6134, 0.8705, 0.0423], ["P", 0.8871, 0.6268, 0.0469], ["Ga", 0.972, 0.2552, 1.0], ["In", 0.2912, 0.9748, 0.9938], ["Ga", 0.9941, 0.7673, 0.0077], ["In", 0.2388, 0.4778, 0.9909], ["Ga", 0.4996, 0.2596, 0.0089], ["In", 0.7523, 0.9896, 0.9955], ["Ga", 0.4936, 0.7323, 0.0019], ["In", 0.7398, 0.5212, 0.9971], ["O", 0.0319, 0.0108, 0.9103], ["O", 0.575, 0.6115, 0.9709], ["O", 0.9687, 0.2634, 0.792], ["O", 0.6255, 0.9895, 0.8158], ["O", 0.7265, 0.7646, 0.6403], ["O", 0.0482, 0.5103, 0.4976], ["O", 0.0338, 0.2491, 0.9453], ["Hf", 0.9311, 0.4144, 0.53], ["O", 0.6864, 0.4356, 0.7283], ["O", 0.2632, 0.8052, 0.9034], ["O", 0.7253, 0.0092, 0.5649], ["Hf", 0.1966, 0.0051, 0.8181], ["Hf", 0.9777, 0.1217, 0.527], ["O", 0.214, 0.6187, 0.8469], ["O", 0.6527, 0.256, 0.6747], ["O", 0.9038, 0.1978, 0.6714], ["Hf", 0.6035, 0.2937, 0.7635], ["O", 0.8404, 0.4247, 0.6366], ["O", 0.3219, 0.5803, 0.9409], ["Hf", 0.9534, 0.5753, 0.7498], ["O", 0.8953, 0.9895, 0.4889], ["Hf", 0.6683, 0.9264, 0.6146], ["Hf", 0.8129, 0.3323, 0.691], ["O", 0.7142, 0.3245, 0.8194], ["O", 0.5559, 0.1237, 0.7432], ["O", 0.1216, 0.1022, 0.6737], ["Hf", 0.6658, 0.5818, 0.7681], ["O", 0.9401, 0.6353, 0.6445], ["Hf", 0.002, 0.1695, 0.8888], ["Hf", 0.9045, 0.1019, 0.7783], ["O", 0.1692, 0.3612, 0.6564], ["O", 0.6361, 0.5308, 0.6472], ["O", 0.301, 0.6418, 0.7702], ["O", 0.771, 0.2082, 0.7446], ["O", 0.7932, 0.9949, 0.6532], ["O", 0.2903, 0.4726, 0.575], ["Hf", 0.7788, 0.5872, 0.6133], ["Hf", 0.9648, 0.8565, 0.9202], ["Hf", 0.571, 0.3361, 0.8574], ["Hf", 0.2589, 0.2139, 0.6471], ["Hf", 0.3957, 0.909, 0.906], ["O", 0.4069, 0.3691, 0.9762], ["O", 0.4321, 0.5517, 0.6734], ["O", 0.0848, 0.7585, 0.9586], ["O", 0.2387, 0.2039, 0.5874], ["Hf", 0.522, 0.6723, 0.6334], ["O", 0.8669, 0.075, 0.84], ["Hf", 0.3815, 0.7689, 0.7365], ["Hf", 0.966, 0.052, 0.6472], ["O", 0.0701, 0.0423, 0.7656], ["Hf", 0.1465, 0.7258, 0.7976], ["O", 0.8518, 0.5616, 0.9501], ["O", 0.5248, 0.8368, 0.594], ["O", 0.1172, 0.8636, 0.8352], ["O", 0.8574, 0.4096, 0.4676], ["O", 0.1231, 0.7762, 0.6055], ["Hf", 0.0903, 0.7456, 0.6643], ["Hf", 0.4748, 0.4924, 0.938], ["Hf", 0.8043, 0.8316, 0.6988], ["O", 0.2911, 0.398, 0.811], ["O", 0.248, 0.8548, 0.685], ["O", 0.5723, 0.8903, 0.8841], ["O", 0.3856, 0.7207, 0.5194], ["O", 0.9669, 0.7047, 0.8005], ["O", 0.1703, 0.8122, 0.5159], ["Hf", 0.261, 0.7863, 0.569], ["O", 0.3961, 0.3336, 0.643], ["Hf", 0.8782, 0.3847, 0.8289], ["O", 0.0446, 0.4199, 0.5833], ["O", 0.3392, 0.0734, 0.6801], ["O", 0.5303, 0.6877, 0.76], ["Hf", 0.8628, 0.6813, 0.849], ["O", 0.8812, 0.8596, 0.9773], ["Hf", 0.3767, 0.55, 0.8211], ["O", 0.1035, 0.5061, 0.9423], ["O", 0.4703, 0.3519, 0.7301], ["Hf", 0.0201, 0.4661, 0.644], ["Hf", 0.1355, 0.3349, 0.8152], ["Hf", 0.5547, 0.7418, 0.5295], ["O", 0.4579, 0.8903, 0.7726], ["O", 0.4965, 0.2316, 0.814], ["O", 0.2318, 0.8645, 0.7657], ["O", 0.0069, 0.7069, 0.8865], ["O", 0.4439, 0.4573, 0.8761], ["O", 0.2988, 0.0845, 0.7679], ["Hf", 0.2057, 0.341, 0.5503], ["Hf", 0.6854, 0.0737, 0.7032], ["O", 0.3586, 0.6674, 0.6085], ["Hf", 0.558, 0.809, 0.8207], ["O", 0.6169, 0.174, 0.9822], ["O", 0.5933, 0.6242, 0.4773], ["O", 0.31, 0.9364, 0.5942], ["O", 0.6198, 0.3812, 0.9208], ["Hf", 0.465, 0.0626, 0.7941], ["O", 0.8222, 0.5251, 0.7941], ["O", 0.4212, 0.8468, 0.97], ["O", 0.8367, 0.9913, 0.7351], ["O", 0.7001, 0.7055, 0.8186], ["O", 0.2997, 0.3159, 0.4998], ["O", 0.9538, 0.44, 0.7075], ["O", 0.1025, 0.0885, 0.4772], ["O", 0.9888, 0.0714, 0.5866], ["O", 0.854, 0.2843, 0.8902], ["O", 0.7788, 0.0583, 0.9325], ["Hf", 0.7227, 0.9714, 0.5062], ["O", 0.135, 0.1582, 0.8438], ["O", 0.799, 0.6743, 0.7301], ["O", 0.8744, 0.5153, 0.8723], ["O", 0.7322, 0.7938, 0.5106], ["O", 0.0466, 0.3591, 0.868], ["O", 0.8296, 0.5312, 0.558], ["O", 0.5432, 0.9141, 0.499], ["O", 0.5524, 0.4707, 0.8033], ["Hf", 0.4009, 0.9354, 0.6459], ["O", 0.0773, 0.6886, 0.7312], ["Hf", 0.7183, 0.2342, 0.9362], ["Hf", 0.2988, 0.4991, 0.6352], ["Hf", 0.7143, 0.0053, 0.872], ["O", 0.5594, 0.0256, 0.6479], ["O", 0.8234, 0.8465, 0.8788], ["O", 0.4663, 0.7928, 0.678], ["Hf", 0.5341, 0.3952, 0.6758], ["Hf", 0.9472, 0.4351, 0.9263], ["O", 0.6311, 0.1718, 0.8829], ["O", 0.3271, 0.0421, 0.9354], ["O", 0.6539, 0.8997, 0.7113], ["O", 0.6174, 0.6407, 0.5769], ["O", 0.3618, 0.9927, 0.8449], ["O", 0.1572, 0.5806, 0.6576], ["O", 0.6538, 0.0966, 0.4666], ["O", 0.0447, 0.474, 0.7922], ["O", 0.8383, 0.2268, 0.5203], ["Hf", 0.1748, 0.6596, 0.91], ["O", 0.9794, 0.8833, 0.6765], ["Hf", 0.2034, 0.0054, 0.7204], ["O", 0.0583, 0.2748, 0.5215], ["O", 0.8401, 0.3364, 0.9744], ["O", 0.4462, 0.7034, 0.8462]]}, "definitions": "The barrier for holes is the channel's valence edge less the insulator's, and that for electrons is the insulator's conduction edge less the channel's. By our own rule, the glass's valence edge passes over one filled level for every 20 anions, which in oxides usually puts it 0.2 to 0.7 eV under the highest, and with nitrogen can put it further. Its conduction edge passes over up to as many empty levels that are spread over fewer than ten atoms.", "run_times": ["r²SCAN and HSE06 on the channel's crystal in our DFT code (8 atoms): 85 s on 16 vCPUs (Intel Xeon).", "melt, quench and vibrations of the glass with PET-MAD, 6 runs (99 atoms): 858 to 1,550 s each on 4 vCPUs (AMD EPYC, Intel Xeon).", "r²SCAN relaxation of the glass in our DFT code, 6 runs (99 atoms): 121 to 575 s each on 16 vCPUs (AMD EPYC, Intel Xeon).", "levels of the glass in our DFT code, once with HSE06 and twice with dielectric-dependent PBE0, 6 runs (99 atoms): 457 to 883 s each on 16 vCPUs (AMD EPYC, Intel Xeon).", "melt and quench of the insulator on the channel with PET-MAD, 10 runs (226 atoms): 941 to 1,281 s each on 16 vCPUs (AMD EPYC).", "r²SCAN relaxation of the stack in our DFT code, 10 runs (226 atoms): 225 to 646 s each on 16 vCPUs (AMD EPYC, Intel Xeon)."]}